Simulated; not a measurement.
{"property": "XPS core-level shifts at a defect", "host": "cubic BN", "formula": "BN", "space_group": "F-43m", "defect": "Mg on a site of B next to an interstitial H", "symbol": "Mg_B–H_i(0)", "charge": 0, "series": ["Core-level shifts of Mg in cubic BN", "Core-level shifts of the host's atoms around a guest on a site of B next to an interstitial H in cubic BN"], "method": "Every value is calculated by DFT, and not measured, in the plane-wave PAW program VASP 6.6.1. The cell has 216 sites, on a lattice from r²SCAN in our DFT code, with one mean-value k-point, a cutoff of 410 eV and the PAW files B_GW, H, Mg_GW and N. The start is the lowest state of this charge in an earlier search of many sites, shapes and spins, in r²SCAN and HSE06. Its relaxation is in the meta-GGA r²SCAN, as a closed shell. That state's bonds, charges and core levels are used to choose at most three atoms, within 5.5 Å of the defect. On that structure, r²SCAN, the screened hybrid HSE06 and the GGA PBEsol give each one's binding energy as the difference of two total energies (ΔSCF), without and with a whole core hole. Its electron leaves the cell, the valence electrons relax, and the atoms and the other core electrons are held. The hole has no spin, and there is no spin–orbit coupling. Such an energy holds a constant of the PAW file, so only its shift is given, from a reference in the same supercell. Our own code aligns each cell with the perfect one by its far atoms' core levels, and takes out the potential of a charged defect's images, as Kumagai and Oba's point charges (Phys. Rev. B 89, 195205) in the crystal's calculated static permittivity. Bader charges are from critic2, with the smooth valence density summed in the whole density's basins, so they can differ from all-electron ones. The warm-ups start from neutral atoms' density, which in a charged cell draws a harmless warning from VASP's mixer (BRMIX).", "definitions": "A positive shift is to a higher binding energy. It's that between two peaks of one sample, with one Fermi level, in the limit of few defects. A defect that moves the Fermi level also moves all the peaks together, which isn't counted. A charged defect's own potential is counted, with no screening by free carriers or by a nearby defect of the other sign. The initial-state part is from the Kohn–Sham core level in the ground state, and the screening part is the rest, which is negative where the electrons screen the hole better than at the reference. The final state is the one that an SCF with a closed shell reached, and there are no satellites, widths or intensities. Few atoms lie beside a dilute defect, so a shift doesn't show that its peak could be seen. A small v is a vacancy.", "lab_check": "This method missed its lab check, whose mark was a mean miss of 25%. On 36 shifts of a host's atom with one or two known bonds changed, r²SCAN's mean miss was 0.63 eV, or 56% of the measured shifts' mean size (59% in HSE06 and 52% in PBEsol). Of the 34 that were measured at 0.3 eV or more, it gave 33 the right sign and 1 almost no shift, but it gave the smaller shift of Si–H in silicon the wrong sign. All are lines of O, C, Si, Ge or As, so no metal's line was checked, and none was measured at a lone defect in a bulk crystal. They are of the same bond at a surface, at an interface or in a film, where its strain, screening and charge differ. Our shift was too large in 13 of the 14 where our defect was charged (mostly O–H), and too small in 15 of the 22 where it was neutral. On 6 shifts between two forms of a guest, mostly in heavily doped or implanted samples, r²SCAN's mean miss was 2.55 eV (89%), with every sign right. Most of that miss is from two shifts in SiO₂ between forms of opposite charge, which it made about 2.5 times too large.", "known_error": "In our tests in r²SCAN, a cell about twice as large moved 35 shifts at 16 charged defects by a mean 0.02 eV (1.5% of their mean size) and at most 0.08, and 12 shifts at 6 neutral ones by a mean 0.04 eV (6%) and at most 0.15, at a deep defect in silicon. A cutoff of 600 eV with harder PAW files for the light elements moved 20 shifts by a mean 0.01 eV (0.7%). Like atoms' core levels in the perfect cells differ by up to 0.04 eV, and mostly by under 0.01, so a shift of under 0.1 eV means little. Searching 61 defects again, with three times the random moves, found a lower state at 7 of their 183 stable charges (4%).", "notes": ["H has no core level.", "In our test on one pair of gas molecules, the frozen core of this PAW file for Mg made the Mg 2p shift 13% larger than all-electron ΔSCF's in PySCF."], "lines": [{"line": "Mg 2p", "atom": "Mg2", "which": "the defect's own Mg", "neighbours_in_r²SCAN": "4 N at 1.82 to 1.84 Å", "Bader_charge_in_r²SCAN_e": 1.56, "against": "the line of Mg_B(-1) in the same crystal", "shift_eV": {"r²SCAN": 1.43, "HSE06": 1.46, "PBEsol": 1.39}, "agreement_between_methods": "The three methods agree on the sign. They span 0.07 eV, or 5% of their mean size.", "parts_in_r²SCAN_eV": {"initial_state": 1.38, "screening": 0.05}, "alignment_and_images_included_in_r²SCAN_eV": 0.55, "reference_sites_in_r²SCAN": [{"neighbours": "4 N at 1.82 Å", "Bader_charge_e": 1.55}]}, {"line": "N 1s", "atom": "N3", "which": "an N that is bonded to H, and is on or near a site of its own, 1.0 Å from the nearest part of the defect", "neighbours_in_r²SCAN": "1 H at 0.99 Å, 3 B at 1.59 to 1.60 Å and 1 Mg at 1.84 Å", "Bader_charge_in_r²SCAN_e": -2.07, "against": "the line of N in the perfect crystal", "shift_eV": {"r²SCAN": 0.65, "HSE06": 0.62, "PBEsol": 0.58}, "agreement_between_methods": "The three methods agree on the sign. They span 0.07 eV, or 11% of their mean size.", "parts_in_r²SCAN_eV": {"initial_state": 0.47, "screening": 0.18}, "alignment_and_images_included_in_r²SCAN_eV": 0.07, "reference_sites_in_r²SCAN": [{"neighbours": "4 B at 1.56 Å", "Bader_charge_e": -2.19}]}, {"line": "N 1s", "atom": "N10", "which": "of the N at and around the defect, the one with the largest initial-state shift, which is on or near a site of its own, 1.8 Å from the nearest part of the defect", "neighbours_in_r²SCAN": "3 B at 1.50 to 1.51 Å and 1 Mg at 1.82 Å", "Bader_charge_in_r²SCAN_e": -2.23, "against": "the line of N in the perfect crystal", "shift_eV": {"r²SCAN": -1.39, "HSE06": -1.44, "PBEsol": -1.39}, "agreement_between_methods": "The three methods agree on the sign. They span 0.05 eV, or 4% of their mean size.", "parts_in_r²SCAN_eV": {"initial_state": -1.62, "screening": 0.23}, "alignment_and_images_included_in_r²SCAN_eV": 0.07, "reference_sites_in_r²SCAN": [{"neighbours": "4 B at 1.56 Å", "Bader_charge_e": -2.19}]}], "structure_in_r²SCAN": {"shape": "One H lies between the sites, with 1 N at 0.99 Å. One Mg lies on a 4-fold site of B, with 4 N at 1.82 to 1.84 Å. Those two atoms are 2.83 Å apart.", "largest_force_eV_per_Å": 0.02, "triplet_above_the_closed_shell_at_this_structure_and_k_point_eV": 5.39, "nearest_and_most_shifted_atoms": {"columns": "atom, x, y and z (Å from the defect's middle), Bader charge (e), and initial-state shift (eV; B 1s, Mg 2p and N 1s) from its own site in the perfect crystal, or for one of the defect's own atoms from its reference", "rows": ["H1 0.818 -0.816 -0.815 +0.57 –", "Mg2 -0.818 0.816 0.815 +1.56 +1.38", "N3 0.242 -0.244 -0.246 -2.07 +0.47", "N4 1.904 -1.906 -0.045 -2.19 +0.37", "N5 1.904 -0.044 -1.907 -2.19 +0.36", "N6 0.041 -1.906 -1.907 -2.19 +0.36", "B7 1.021 -1.023 0.910 +2.19 +0.67", "B8 1.021 0.910 -1.025 +2.19 +0.67", "B9 -0.912 -1.023 -1.024 +2.19 +0.66", "N10 0.205 1.883 1.882 -2.23 -1.62", "N11 -1.886 1.883 -0.209 -2.23 -1.62", "N12 -1.886 -0.208 1.882 -2.23 -1.62", "B13 2.810 -0.966 -0.967 +2.18 +0.40", "B14 0.964 -2.812 -0.967 +2.18 +0.40", "B15 0.964 -0.966 -2.813 +2.18 +0.40", "B16 0.983 0.886 2.685 +2.20 -0.17"]}, "references": {"Mg_B(-1)": "One Mg lies on a 4-fold site of B, with 4 N at 1.82 Å."}, "primitive_cell_Å": ["1.8049 -1.8049 0.0000", "-1.8049 0.0000 -1.8049", "1.8049 1.8049 0.0000"], "supercell_matrix": [[-3, 0, 3], [-3, 0, -3], [-3, -6, -3]], "nearest_image_Å": 10.8}, "run_times": ["r²SCAN relaxation in VASP, with core levels and a triplet's single point, 2 runs (216 to 217 atoms): 419 to 569 s each on 16 vCPUs (AMD EPYC, Intel Xeon).", "r²SCAN relaxation of the perfect cell in VASP, with core levels (216 atoms): 154 s on 16 vCPUs (AMD EPYC).", "r²SCAN single point in VASP, and its Bader charges in critic2, 3 runs (216 to 217 atoms): 130 to 168 s each on 16 vCPUs (AMD EPYC).", "r²SCAN single points without a core hole and with each, in VASP, from a semilocal warm-up, 3 runs (216 to 217 atoms): 410 to 753 s each on 16 vCPUs (AMD EPYC).", "HSE06 single point without a core hole, in VASP, from a semilocal warm-up, 3 runs (216 to 217 atoms): 494 to 617 s each on 16 vCPUs (Intel Xeon).", "HSE06 single point with a core hole, in VASP, from a semilocal warm-up, 5 runs (216 to 217 atoms): 319 to 631 s each on 16 vCPUs (AMD EPYC, Intel Xeon).", "PBEsol single points without a core hole and with each, in VASP, from a semilocal warm-up, 3 runs (216 to 217 atoms): 101 to 224 s each on 16 vCPUs (AMD EPYC).", "PBEsol single point without a core hole, in VASP, from a semilocal warm-up (216 atoms): 150 s on 16 vCPUs (AMD EPYC)."]}